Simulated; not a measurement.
{"formula": "Sr2Si5N8", "space_group": "Pmn2_1", "property": "relaxed structure and formation energy", "method": {"name": "r²SCAN", "program": "dft", "known_error": "On compounds other than oxides and halides in our tests, it missed measured formation enthalpies by 0.06 eV per atom and volumes by 1.6% on average. Its competing phases and elements may have used one too. Put on one zero, their energies agreed within 0.13 meV per atom in nine of ten, but about one magnetic run in fifty ended in another state."}, "notes": ["A learned potential took the relaxation's first steps, and DFT finished it. No distortion of lower symmetry was looked for, except any that an order of spins or orbitals brings, so the crystal may be unstable against one.", "The hull is built from a list of measured and predicted phases of these elements, in the same method. Most of those were relaxed by a learned potential and then loosely by DFT, which in a few left the potential's cell as it was.", "A label such as Sr1 counts that element's sites, in the structure's order.", "The formation energy is relative to fcc Sr (ferromagnetic in r²SCAN, unlike the real metal; the moments lower that metal by about 8 meV per Sr atom), diamond Si and N₂ molecules.", "Our list of phases has no other structure of this formula, so none was compared.", "The gap in r²SCAN is typically 20 to 30% too narrow, by our tests."], "values": {"formation_energy_eV_per_atom": -1.392, "energy_above_hull_meV_per_atom": 0, "cohesive_energy_eV_per_atom": 5.74, "band_gap_eV": 3.73, "gap_is_direct": false, "least_direct_gap_eV": 3.76, "density_g_per_cm3": 3.9, "volume_Å3_per_atom": 12.13, "magnetic_order": "none", "dimensions_of_bonding": 3, "is_polar": true, "nearest_neighbours_Å": {"Si–N": 1.66, "Sr–N": 2.55}, "neighbours": {"Sr1": "10 N at 2.55 to 3.25 Å and 1 Si at 3.12 Å [1 more N at 3.81 Å]", "Sr2": "8 N (6 at 2.56 to 2.89 and 2 at 3.25 Å) and 4 Si (1 at 3.26 and 3 at 3.34 Å) [2 more N at 3.38 Å]", "Si1, Si2 and Si4": "4 N at 1.66 to 1.78 Å [SiN₄ tetrahedron, angles 105 to 115°]", "Si3": "4 N (3 at 1.71 and 1 at 1.72 Å) [SiN₄ tetrahedron, angles 106 to 119°]", "N1": "3 Si (1 at 1.74 and 2 at 1.76 Å) and 1 Sr at 2.88 Å", "N2": "3 Si (2 at 1.76 and 1 at 1.77 Å) and 1 Sr at 3.25 Å", "N3 and N4": "2 Si at 1.66 to 1.72 Å (140 to 143° apart) and 3 Sr (1 at 2.55 to 2.56 and 2 at 2.89 Å)", "N5": "2 Si at 1.68 and 1.71 Å (125° apart) and 3 Sr (1 at 2.61, 1 at 2.72 and 1 at 3.17 Å)", "N6": "3 Si (2 at 1.77 and 1 at 1.78 Å) and 2 Sr at 2.97 and 3.25 Å"}, "shortest_distances_of_other_pairs_Å": {"Si–Si": 2.83, "Sr–Sr": 3.44}, "lowest_mixture_of_other_formulas": [{"formula": "SrSi7N10", "space_group": "Pc", "share_of_atoms": 0.6, "formation_energy_eV_per_atom": -1.312, "structure_is_from": "the Materials Project"}, {"formula": "SrSiN2", "space_group": "P2_1/c", "share_of_atoms": 0.4, "formation_energy_eV_per_atom": -1.391, "structure_is_from": "the Materials Project"}], "energy_above_that_mixture_meV_per_atom": -48}, "measured": ["The measured optical gap is 4.68 eV, at an unstated temperature, by diffuse reflection, on a powder, taken here to be of the form with space group Pmn2_1 (Van den Eeckhout et al., Materials, 2011).", "Measured: optical gap 4.4 eV (approximate, reflection spectrum)."], "structure": {"cell": {"a": 5.707, "b": 6.834, "c": 9.331}, "sites": [["Sr", "2a", 0, 0.117, 0], ["Sr", "2a", 0, 0.1285, 0.3682], ["Si", "2a", 0, 0.5801, 0.9071], ["Si", "2a", 0, 0.5982, 0.4663], ["Si", "2a", 0, 0.9453, 0.6907], ["Si", "4b", 0.2482, 0.6672, 0.1854], ["N", "2a", 0, 0.414, 0.5951], ["N", "2a", 0, 0.5746, 0.0965], ["N", "2a", 0, 0.8093, 0.8462], ["N", "2a", 0, 0.8255, 0.5299], ["N", "4b", 0.2473, 0.0872, 0.6964], ["N", "4b", 0.2494, 0.5559, 0.3573]], "relaxed_in": "r²SCAN", "before_relaxation": {"source": "a calculated one from the Materials Project", "space_group": "Pmn2_1", "cell": {"a": 5.708, "b": 6.839, "c": 9.331}, "sites": [["Sr", "2a", 0, 0.1175, 0], ["Sr", "2a", 0, 0.1288, 0.3683], ["Si", "2a", 0, 0.5801, 0.907], ["Si", "2a", 0, 0.5981, 0.4662], ["Si", "2a", 0, 0.9453, 0.6907], ["Si", "4b", 0.2483, 0.6672, 0.1852], ["N", "2a", 0, 0.4141, 0.5949], ["N", "2a", 0, 0.5747, 0.0964], ["N", "2a", 0, 0.8091, 0.8459], ["N", "2a", 0, 0.8251, 0.5301], ["N", "4b", 0.247, 0.0873, 0.6963], ["N", "4b", 0.2494, 0.5559, 0.3571]]}}, "notes_on_the_results": {"notes": ["Through its 10 N, Sr1 shares faces with 2 Sr and 2 Si, edges with 1 Sr and 6 Si, and corners with 8 Sr and 5 Si. Through its 8 N, Sr2 shares faces with 2 Sr and 1 Si, edges with 1 Sr and 4 Si, and corners with 4 Sr and 8 Si. Through their 4 N, Si1 and Si2 each share a face with 1 Sr, edges with 2 Sr, and corners with 1 Sr and 7 Si (Si–N–Si 116 to 143°). Through its 4 N, Si3 shares a face with 1 Sr, edges with 4 Sr, and corners with 1 Sr and 4 Si (Si–N–Si 125 to 143°). Through its 4 N, Si4 shares an edge with 1 Sr, and corners with 5 Sr and 7 Si (Si–N–Si 107 to 125°).", "The relaxed crystal is itself among the listed phases, one from the Materials Project, and the Materials Project or the COD lists a sample in its space group.", "No moments survive from a start with parallel spins.", "The band gap is indirect, from a point near k = (0, 0.2, 0) to the zone-boundary point k = (0, 0.5, 0). At their nearest, the two edges' k-points lie 0.28 Å⁻¹ apart. The least direct gap lies at a point near k = (0, 0.15, 0). Here k is in the reciprocal axes of the conventional cell."]}, "run_times": {"relaxation_and_ground_state": ["r²SCAN single point, 2 runs (30 atoms): 33 s (36 k-points, spin-polarised) and 45 s (120 k-points) on 4 vCPUs.", "r²SCAN relaxation (30 atoms, 36 k-points, 5 steps): 35 s on 4 vCPUs (Intel Xeon Platinum 8375C).", "r²SCAN single point with band energies, 2 runs (30 atoms, 36 k-points): 13 s (bands at 25 k-points) and 19 s (bands at 56 k-points) on 16 vCPUs (AMD EPYC).", "Together these used 16 vCPU-minutes."]}}